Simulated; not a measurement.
{"formula": "NaPdGaO4", "space_group": "Imma", "property": "band gap", "method": {"name": "HSE06, without phonons or spin–orbit coupling, but for the values that name the coupling", "program": "dft", "known_error": "We have no test on such crystals, and in our tests on nine compounds of Pd, Pt or Ir without moments, none an oxide, fluoride or chloride, HSE06 missed the measured gap by 0.3 eV on average, either way."}, "notes": ["If this gap lies between the filled and the empty d levels of Pd, excitations within that shell can absorb light far below it.", "HSE06's band edges were sought on its k-mesh, at points where the ground state's bands lie at or near their edges, and where its own levels pointed to a narrower gap. So a place that symmetry doesn't fix is usually taken from those bands, and is only rough.", "Coordinates of k are in the reciprocal axes of the conventional cell."], "values": {"band_gap_eV": 2.66, "gap_type": "indirect", "valence_top_at": "Γ", "conduction_bottom_at": "zone-boundary point k = (0, 0, 1)", "least_direct_gap_eV": 3.1, "least_direct_gap_at": "near k = (0, 0, 0.96)", "band_gap_with_spin_orbit_eV": 2.67}, "structure": {"cell": {"a": 5.98, "b": 6.214, "c": 8.719}, "sites": [["Na", "4e", 0, 0.25, 0.6378], ["Pd", "4a", 0, 0, 0], ["Ga", "4c", 0.25, 0.25, 0.25], ["O", "8h", 0, 0.0402, 0.2305], ["O", "8i", 0.2152, 0.25, 0.0177]], "relaxed_in": "r²SCAN", "starting_structure": "a guess, made by putting other elements into another crystal's structure, and relaxing or resizing it with learned potentials"}, "ground_state": {"method": "r²SCAN", "program": "dft", "energy_above_hull_meV_per_atom": 5, "band_gap_eV": 1.39, "magnetic_order": "none"}, "notes_on_the_results": {"notes": ["The gap with spin–orbit coupling is HSE06's, plus the 0.01 eV that the coupling adds to the gap in r²SCAN on this structure."]}, "run_times": {"this_property": ["HSE06 single point with band energies (14 atoms, 5×5×5 k-mesh, bands at 8 k-points): 21 s on 16 vCPUs (AMD EPYC).", "r²SCAN+SOC single point with band energies (14 atoms, 4×4×4 k-mesh, with a search for the band edges over many further k-points): 9 s on 16 vCPUs (Intel Xeon).", "Together these used 8.0 vCPU-minutes.", "Of these, the runs added for a study of the band edges with spin–orbit coupling (methods run: r²SCAN+SOC) used 2.4 vCPU-minutes.", "A calculation may also rest on runs that weren't added for it."]}}